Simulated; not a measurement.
{"property": "formation energy and charge levels of a defect in a 2D semiconductor or insulator", "host": "monolayer WS₂ (2H) under 2% biaxial tension", "formula": "WS2", "defect": "an adatom of C", "symbol": "C_ad", "series": ["Adatoms on monolayer WS₂ under 2% biaxial tension, with what is put in changing", "C_ad in monolayer WS₂, with the biaxial strain changing"], "method": "Plane-wave PAW DFT in our DFT code, on a free-standing monolayer that repeats only in its plane, with no symmetry and no vibrations. r²SCAN+rVV10 made 108 rough relaxations in a cell of 48 sites at one k-point, from different sites, remade bonds, random moves and net spins, and from the lowest neutral shapes among 120 relaxations in a learned potential. The search had no starts from the learned potential PET-MAD. In 3,051 other cases its starts gave a neutral form over 0.1 eV (4% of a typical gap) below the other first starts' in 1.0%, and such a form of another defect in 2.4%. That test covered only neutral states. r²SCAN+rVV10 relaxed the lowest few at each charge in the main cell of 108 sites at Γ, and HSE06, which has no dispersion here, relaxed the lowest few of those, and each charge's shape at the next. r²SCAN+rVV10 also tried HSE06's lowest. rev-vdW-DF2 relaxed only r²SCAN+rVV10's lowest, or failing that HSE06's. Each of these three functionals has its own lattice, which is strained and held. Forces were brought under 0.025 eV/Å. The charges from −2 to +2 were tried. The screened hybrid is a single point on HSE06's structure. It is r²SCAN with a share of exact exchange that follows the sheet's calculated screening, from 6% at short range to 100% at long range. Spin–orbit coupling is only in the values that name it, which are single points with any moment along the normal. Each listed charge's lowest state in the main cell was tested by our DFT code's search for lower electronic states. A charged cell is corrected to a lone defect by our own form of the dielectric-slab correction (after Komsa and others, Phys. Rev. X 4, 031044), with r²SCAN+rVV10's static polarisabilities and the far atoms' potentials.", "lab_check_and_known_error": "This kind missed its lab check for levels, sites and ionisation energies, and passed it for the type of doping. The levels were measured by tunnelling in Mo and W dichalcogenides on substrates, while these sheets are free, and are themselves uncertain by 0.1 to 0.35 eV. With spin–orbit shifts added, HSE06's one-electron levels missed 21 measured depths by 0.30 eV on average (14% of the gap, against a mark of 10%), mostly by being shallower, and ordered 87% of clearly different pairs rightly. Its charge transition levels missed 12 by 0.29 eV (15%), the screened hybrid's by 0.27 (14%), and both ordered only 55% rightly. HSE06 had the measured type of doping in 24 of 26 cases, and the site, shape or spin in 10 of 14, some of them measured on thicker crystals, and two hosts' ionisation energies missed by 3% on average. Before doubtful measurements were set aside those were 25 of 29, 10 of 15 and, for three hosts, 6%. No formation energy was checked against a measurement. In r²SCAN+rVV10, and mostly in Mo and W dichalcogenides, a cell about twice as large moved formation energies and levels by 0.02 eV on average (under 1% of the mean energy or gap), though a shallow carrier's can move by 0.2. In that functional VASP repeated 49 formation energies to 0.02 eV on average (0.7% of their mean size), and 99 levels to under 0.01 eV (0.3% of the gap). In 59 cases from across this kind, a search with three times the starts found an HSE06 state that was over 0.1 eV lower (4% of a typical gap) at 10 of 195 charges, by up to 0.85 eV, though at none in a Mo or W dichalcogenide.", "definitions": "A defect counts as named while its guests stay near their sites and no other atom leaves its own by most of a bond. Other defects of the same atoms, such as swaps, weren't searched in full. Charge transition levels are thermodynamic, between the lowest shapes and spins found at each charge, and include the weakly screened energy of charging a sheet in vacuum. Of the band gaps, only the screened hybrid's and G₀W₀'s have that energy too, so a level just beyond another method's edge (a negative depth) can be inside a free sheet's gap. The screened hybrid's depths can be a few tenths of an eV too large, as its gap is mostly wider than G₀W₀'s and lacks spin–orbit coupling. A substrate or a dielectric would narrow the gap, and make donors and acceptors shallower. A carrier spreads over the cell if its mean weight on the outer half of the atoms is over 60% of that on all. A charge that is only such a carrier isn't counted, and a method that doesn't hold a charge has no value for its levels. A defect that is positive at mid-gap acts as a donor, and one that is negative as an acceptor, while a neutral one may still be a deep trap. There two charges are given where a level lies within 0.1 eV, and a neutral defect's spread carrier counts as given up. The screening length is 2π times the in-plane polarisability. One-electron levels are Kohn–Sham eigenvalues above that method's valence band, aligned by the far atoms with no charge correction. They're among the ten bands on either side of the last filled one, less those that spread over the cell. Without spin or spin–orbit coupling each holds two electrons. HSE06's solid reservoirs have r²SCAN+rVV10's cells, which are scaled to its own minimum unless they hold layers, chains or molecules. In a limit that is rich in one of the host's elements, the monolayer sets the other's, and no further compound is considered. A method in which the monolayer is unstable against its elements has no such limits. Heights count from the bent sheet, and nearest atoms are in Å from the defect's middle, with z along the normal. Moments are Hirshfeld's. A small v is a vacancy.", "notes": ["In HSE06 and r²SCAN+rVV10 neutral C_ad is metastable, since the same atoms are lower as another defect, which is described at the end. No barrier between them was calculated, and no other neutral value is of that form.", "In r²SCAN+rVV10 the level to the charge +2 lies well inside the valence band, and isn't listed.", "At the charge -1 the atoms ended as another defect than HSE06's, or didn't settle, in r²SCAN+rVV10, rev-vdW-DF2 and r²SCAN+rVV10 with spin–orbit coupling, so those values are left out.", "In HSE06 the level to the charge -2 lies well inside the conduction band, and isn't listed."], "host_values": {"lattice_constants_Å": {"HSE06": [3.222], "r²SCAN+rVV10": [3.233], "rev-vdW-DF2": [3.237]}, "bonds_in_HSE06_Å": {"W–S": [2.41]}, "band_gap_eV": {"HSE06": 1.87, "screened hybrid": 2.42, "r²SCAN+rVV10": 1.47, "rev-vdW-DF2": 1.45, "r²SCAN+rVV10 with spin–orbit coupling": 1.43}, "valence_band_from_the_vacuum_eV": {"HSE06": -6.02, "screened hybrid": -6.32, "r²SCAN+rVV10": -5.82, "rev-vdW-DF2": -5.87, "r²SCAN+rVV10 with spin–orbit coupling": -5.79}, "static_screening_length_in_r²SCAN+rVV10_Å": 39.2, "formation_energy_eV_per_formula_unit": {"HSE06": -2.7, "r²SCAN+rVV10": -2.51, "rev-vdW-DF2": -2.45}}, "formation_energy_when_neutral_eV": {"caution": "Some of these results are doubtful; see the notes after them.", "from graphite": {"HSE06": 5.81, "r²SCAN+rVV10": 5.63, "rev-vdW-DF2": 5.37}, "notes_on_the_results": {"caution": ["At the charge 0 the same atoms were 2.4 eV lower as another defect, in HSE06, which isn't counted."]}}, "energy_released_as_the_free_neutral_atom_joins_the_sheet_eV": {"HSE06": 1.88, "r²SCAN+rVV10": 2.08, "rev-vdW-DF2": 2.45}, "charge_with_the_Fermi_level_at_mid_gap": {"HSE06": "+1 or 0", "screened hybrid": "+1 or 0"}, "charges_stable_within_the_gap": {"HSE06": [1, 0, -1], "screened hybrid": [1, 0, -1]}, "charge_transition_levels": [{"transition": "(+1/0)", "caution": "Some of these results are doubtful; see the notes after them.", "from_the_vacuum_eV": {"HSE06": -5.14, "screened hybrid": -5.13, "r²SCAN+rVV10": -5.15, "rev-vdW-DF2": -5.33, "r²SCAN+rVV10 with spin–orbit coupling": -5.16}, "above_the_valence_band_eV": {"HSE06": 0.88, "screened hybrid": 1.19, "r²SCAN+rVV10": 0.66, "rev-vdW-DF2": 0.54, "r²SCAN+rVV10 with spin–orbit coupling": 0.64}, "below_the_conduction_band_eV": {"HSE06": 0.99, "screened hybrid": 1.23, "r²SCAN+rVV10": 0.81, "rev-vdW-DF2": 0.92, "r²SCAN+rVV10 with spin–orbit coupling": 0.79}, "notes_on_the_results": {"caution": ["At the charge +1 the same atoms were 1.4 eV lower as another defect, in r²SCAN+rVV10's rough search, which isn't counted. At the charge 0 the same atoms were 2.4 eV lower as another defect, in HSE06, which isn't counted."]}}, {"transition": "(0/-1)", "caution": "Some of these results are doubtful; see the notes after them.", "from_the_vacuum_eV": {"HSE06": -4.45, "screened hybrid": -4.46}, "above_the_valence_band_eV": {"HSE06": 1.58, "screened hybrid": 1.86}, "below_the_conduction_band_eV": {"HSE06": 0.3, "screened hybrid": 0.56}, "notes_on_the_results": {"caution": ["At the charge 0 the same atoms were 2.4 eV lower as another defect, in HSE06, which isn't counted. At the charge -1 the same atoms were 3.6 eV lower as another defect, in r²SCAN+rVV10, which isn't counted."]}}], "agreement_of_the_methods": "HSE06, r²SCAN+rVV10 and rev-vdW-DF2 agree on the sign of the formation energy from the elements, and span 0.44 eV, or 8% of the largest. HSE06 and screened hybrid agree on its charge at mid-gap, though a level lies close to there. From the vacuum, the 4 functionals' (+1/0) levels span 0.20 eV, or 11% of HSE06's gap. From the vacuum, the 2 functionals' (0/-1) levels span 0.01 eV, or 1% of HSE06's gap.", "states": [{"charge": 1, "method": "HSE06", "net_spin_μB": 1, "structure": "One C lies 1.41 Å from the sheet's middle plane, with 1 S at 1.62 Å and 2 W at 1.97 and 2.41 Å. Of the host's atoms, these have drawn apart: S–W from 2.41 to 3.36 Å.", "largest_moments_μB": ["C 0.51", "S 0.10", "W 0.09", "S 0.07", "W 0.05"], "Bader_charges_e": ["C -0.94"], "one_electron_levels_in_the_gap_eV": {"HSE06": ["0.02: up, filled, 50% on W, 36% on S, 14% on C", "1.51: up, empty, 50% on W, 38% on S, 12% on C", "1.60: down, empty, 55% on W, 34% on S, 11% on C", "1.84: down, empty, 51% on W, 31% on S, 17% on C"], "r²SCAN+rVV10 with spin–orbit coupling": ["0.07: filled", "1.03: empty", "1.11: empty", "1.36: empty", "1.42: empty"]}, "charge_correction_eV": 0.77, "nearest_atoms": ["C 0.00 0.00 1.50", "S -0.58 1.40 2.07", "W -0.38 -1.28 0.05", "W 1.17 1.69 0.23", "S 1.28 -2.24 1.58", "S -0.45 0.75 -1.30", "S 2.85 0.69 1.67", "S -2.04 -2.15 1.57", "W -2.09 1.75 0.16", "W 2.84 -1.18 0.08"]}, {"charge": 0, "method": "HSE06", "net_spin_μB": 0, "structure": "One C lies 0.12 Å beyond the sheet's outer plane of atoms, with 1 S at 1.63 Å and 2 W at 2.07 and 2.53 Å. Of the host's atoms, these have drawn apart: S–W from 2.41 to 3.20 Å.", "Bader_charges_e": ["C -0.78"], "one_electron_levels_in_the_gap_eV": {"HSE06": ["0.60: filled, 44% on C, 28% on S, 28% on W"], "r²SCAN+rVV10 with spin–orbit coupling": ["0.67 (×2): filled"]}, "nearest_atoms": ["C 0.00 0.00 1.75", "S -0.80 1.40 1.99", "W -0.49 -1.19 0.13", "S 1.14 -2.21 1.58", "W 1.02 1.73 0.23", "S 2.69 0.74 1.65", "S -2.17 -2.06 1.62", "S -0.61 0.78 -1.26", "W 2.68 -1.13 0.08", "W -2.29 1.83 0.11"]}, {"charge": -1, "method": "HSE06", "net_spin_μB": 1, "structure": "One C lies 1.28 Å from the sheet's middle plane, bridging two atoms, with 2 S at 1.73 and 1.86 Å and 2 W at 2.10 and 2.18 Å. Of the host's atoms, these have drawn apart: S–W from 2.41 to 3.15 Å, S–W from 2.41 to 3.28 Å and S–W from 2.41 to 3.29 Å.", "largest_moments_μB": ["W 0.66"], "Bader_charges_e": ["C -0.78"], "one_electron_levels_in_the_gap_eV": {"HSE06": ["0.50: up, filled, 50% on S, 40% on W, 10% on C", "0.70: up, filled, 47% on S, 47% on W, 6% on C", "0.60: down, filled, 63% on S, 26% on W, 11% on C"]}, "charge_correction_eV": 0.76, "nearest_atoms": ["C 0.00 0.00 1.36", "S -0.04 -1.42 2.34", "S 0.98 1.53 1.75", "W 1.52 0.13 -0.08", "W -1.71 0.23 0.04", "S -1.85 2.07 1.55", "S -0.14 -0.90 -1.42", "W -0.11 -2.76 0.17", "W -0.19 2.89 0.01", "S 3.08 -0.83 1.49", "S -3.30 -0.78 1.57"]}], "lowest_neutral_shapes_of_the_search": [{"method": "r²SCAN+rVV10, roughly, in the small cell", "above_the_lowest_eV": 0.0, "net_spin_μB": 0, "structure": "One C lies 0.10 Å beyond the sheet's outer plane of atoms, with 1 S at 1.63 Å and 2 W at 2.07 and 2.51 Å. Of the host's atoms, these have drawn apart: S–W from 2.42 to 3.21 Å."}, {"method": "r²SCAN+rVV10, roughly, in the small cell", "above_the_lowest_eV": 0.73, "net_spin_μB": 0, "structure": "One C lies 0.88 Å beyond the sheet's outer plane of atoms, bridging two atoms, with 2 S at 1.76 Å and 1 W at 2.44 Å."}, {"method": "r²SCAN+rVV10, roughly, in the small cell", "above_the_lowest_eV": 0.96, "net_spin_μB": 0, "structure": "One C lies 1.23 Å beyond the sheet's outer plane of atoms, with 1 S at 1.64 Å and 1 W at 2.85 Å."}, {"method": "r²SCAN+rVV10, roughly, in the small cell", "above_the_lowest_eV": 1.01, "net_spin_μB": 2, "structure": "One C lies 0.72 Å beyond the sheet's outer plane of atoms, bridging two atoms, with 2 S at 1.77 and 1.81 Å and 1 W at 2.32 Å."}], "the_same_neutral_atoms_as_another_defect": {"lower_by_eV": {"HSE06": 2.38, "r²SCAN+rVV10": 2.3}, "method": "HSE06", "net_spin_μB": 0, "structure": "One S lies 0.98 Å outwards and 0.68 Å sideways from a site of S, with 1 C at 1.66 Å and 1 W at 2.63 Å. From it, that site's other neighbours are 2 W at 3.44 Å. One C lies 0.42 Å inwards and 0.21 Å sideways from a site of S, with 1 S at 1.66 Å and 3 W at 2.11 (×2) and 2.23 Å."}, "run_times": ["r²SCAN+rVV10 single point in our DFT code (48 atoms): 14 s on 4 vCPUs (AMD EPYC).", "r²SCAN+rVV10 rough relaxations of the search, up to eight in turn, in our DFT code, 18 runs (49 atoms): 156 to 1,094 s each on 4 vCPUs (AMD EPYC 9755).", "relaxations with a learned potential, and not DFT (49 atoms): 5 s on one shared H100.", "r²SCAN+rVV10 single point in our DFT code, 6 runs (108 to 109 atoms): 24 to 128 s each on 16 vCPUs (AMD EPYC, AMD EPYC 9755, Intel Xeon 6975P-C).", "r²SCAN+rVV10 relaxation in our DFT code, 10 runs (109 atoms): 73 to 534 s each on 16 vCPUs (AMD EPYC 9755, Intel Xeon 6975P-C, Intel Xeon Platinum 8375C).", "HSE06 single point in our DFT code (108 atoms): 12 s on one H200.", "HSE06 relaxation in our DFT code, 8 runs (109 atoms): 12 to 29 s each on one H100.", "r²SCAN+rVV10 search for a lower electronic state in our DFT code, 5 runs (109 atoms): 287 to 523 s each on 16 vCPUs (AMD EPYC 9755).", "HSE06 search for a lower electronic state in our DFT code, 5 runs (109 atoms): 26 to 59 s each on one H100.", "screened hybrid single point in our DFT code (108 atoms): 218 s on 32 vCPUs (AMD EPYC).", "screened hybrid single point with a search for a lower electronic state in our DFT code, 4 runs (109 atoms): 35 to 97 s each on one H100.", "rev-vdW-DF2 single point in our DFT code (108 atoms): 20 s on 16 vCPUs (AMD EPYC).", "rev-vdW-DF2 relaxation with a search for a lower electronic state in our DFT code, 4 runs (109 atoms): 114 to 460 s each on 16 vCPUs (AMD EPYC 9755).", "r²SCAN+rVV10 spin–orbit single point in our DFT code (108 atoms): 127 s on 32 vCPUs (Intel Xeon).", "r²SCAN+rVV10 spin–orbit single point with a search for a lower electronic state in our DFT code, 4 runs (109 atoms): 16 to 31 s each on one H100."]}